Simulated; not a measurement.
{"step": "Ru(CH3)Cp(CO)2* → Ru(CH3)(CO)2* + (Cp)*", "covered_by": "(Cp)*, 3 in the cell, or 1.9 a nm²", "abbreviations": {"Cp": "cyclopentadienyl, C5H5"}, "face": "Ru(0001)", "about": "Part of a network of reactions for the thermal atomic layer deposition of Ru on itself. The slab was cut from the crystal at rev-vdW-DF2's lattice (a = 2.711, c = 4.276 Å), and is 6.4 Å thick, with its lowest 50% of atoms held. In rev-vdW-DF2's tests of this slab with Cl, CO and an adatom, a finer k-mesh than the energies' moved an energy of adsorption by up to 0.01 eV (0.5%), a wider cell (where the site was the same) by 0.01 eV (0.6%), and more held layers by 0.07 eV (3.3%), where the percentages are of those energies' mean size.", "method": "Plane-wave PAW DFT in our DFT code. rev-vdW-DF2 made the structures and vibrations, from starts that learned potentials proposed, and r²SCAN+rVV10, optB88-vdW and RPBE are single points on those structures. optB88-vdW is close kin to rev-vdW-DF2, so their agreement shows little. RPBE has no dispersion, so it binds large fragments too weakly, to the slab and to each other. A star marks what is adsorbed. Energies are electronic, with no zero-point energy unless they say so. PET-MAD ran with D3 dispersion. The slab is Ru100, with its lowest 50 atoms held, in a cell of 1.59 nm² by 25 Å, with a dipole correction. Its k-mesh is 2×2 shifted for structures and 3×3 shifted for energies, which are extrapolated from a Gaussian smearing of 0.2 eV. Each energy had a search for lower electronic states. rev-vdW-DF2's also tested for a magnet, and the other methods have spin only where it found one. In a bond or a structure the slab's atoms are marked (s) and the layer's (l), and z is from the slab's highest atom under the layer alone. Atoms count as bonded within 1.22 times the sum of their covalent radii plus 0.1 Å, and hollows of different stacking aren't told apart. Wavenumbers are with the slab held still, so by the reduced mass the stretch of a bond to one of its atoms is too low, by up to about half where that atom is much the lighter. The layer is held still too, so the stretch of a heavy atom's bond to one of its light atoms can be several times too low. The layer's copies are spectators, and whatever the equation names is added to them. Every structure has that same count, which stay whole on the slab but are arranged anew, and its energy is taken against the layer alone, as its own search arranged it, which needn't be the lowest way. What is added can squeeze the spectators into the rest of a small cell, which can cost more than on a wide face at this coverage. Only a metal atom that is added, bare or in a complex, may bond to spectators, and not if one of its ligands is their like. Any other bond to one counts as another species, and so as another step. Whether such a layer would form, or last at a process's temperature, isn't tested here. Each reactant and product is at its lowest found, in a cell of its own with the whole layer. But Ru(CH3)Cp(CO)2* was sought by landing the free molecule, so a lower form may lie behind a barrier. A path may pass through such a form, and the values still count from the given one.", "the_layer_alone_in_rev-vdW-DF2": {"copies_by_their_bonds": {"C to 1 Ru (×5)": 3}}, "search": "The learned potential PET-MAD began 64 scans, tried tops in 192 further arrangements of the spectators, and refined the lowest. DFT tried 1 of its lowest paths, and a lower one may exist. Moves between sites, of the spectators too, are taken to be faster than the step.", "known_errors": ["Against 15 barriers of small molecules on Ru, Rh, Ir and NiAl, derived from measurements (three are those of functionals that match molecular beams, one of them RPBE), the mean absolute error was 0.41 eV (46% of the mean size) in rev-vdW-DF2, 0.50 (55%) in r²SCAN+rVV10, 0.35 (39%) in optB88-vdW and 0.16 (18%) in RPBE. On average rev-vdW-DF2 put the 7 from the gas 0.56 eV (77%) too low, the 5 splittings on the surface 0.29 eV (31%) too low and the 3 recombinations 0.28 eV (22%) too high. In rev-vdW-DF2, 29 differences between them of over 0.2 eV (0.87 on average) were 58% off, and 86% had the right sign. So rev-vdW-DF2 missed our pass mark (0.2 eV and 25%, with differences under 50% off and 85% right in sign). RPBE met it. Trends between faces are barely tested. No measured case had a halogen, a precursor or a large ligand, or was on Mo or a silicide.", "In all 26 whole reactions that were checked against tabulated enthalpies (of metal halides, carbonyls and RuO₄), all four methods put the way from the gaseous precursor to the film too far uphill, by a mean 1.6 to 1.9 eV a molecule (47% to 57% of the mean size). Their spread doesn't show this error, and how it's shared among the steps is unknown.", "That check is of clean faces. Among spectators only two values were checked, water's binding among O on Ru and CO's barrier to burning among O on Rh (with 0.44 of a layer, against the measured 0.5), and the mean absolute error was 0.18 eV (20% of the mean size) in rev-vdW-DF2, 0.33 (37%) in r²SCAN+rVV10, 0.18 (21%) in optB88-vdW and 0.27 (30%) in RPBE. These are too few for a pass.", "A lower arrangement may exist. A fragment that is no step's reactant has seldom had such a start.", "Of 161 random states and tops on covered faces, a search twice as long from another seed found one lower by over 0.1 eV for 29 (18%), by 1.12 eV at most, and only a higher one for 25. It found one for 1 of the 2 that had none.", "In 14 random cases with no spin in the narrower cells, VASP's r²SCAN+rVV10 gave the saddles' heights over their two ends within 0.008 eV of this program's on average (1.0% of their mean size), and 0.04 eV at worst."], "outcome": "On the lowest proposed path DFT couldn't converge this step's saddle, so the barrier is only an estimate, which may be too high or too low. The top is no stationary point: DFT relaxed it with its reacting coordinates held where PET-MAD's path was highest, and with springs on any other bond within the adsorbate that was about to part. ", "top_above_the_free_molecule_eV": {"clean": {"r²SCAN+rVV10": -2.52, "optB88-vdW": -1.97, "RPBE": 0.38}}, "entrance": "PET-MAD pressed the molecule through the layer onto the slab and lifted it off in several ways, and DFT relaxed only the highest point of the lowest one or two, with the height of its centre held and springs that keep its bonds from stretching far, which can raise it. A point whose layer then moved by over 0.8 Å is passed over, so the easiest way in may be lower. It lay 4.1 Å from the slab, and at -0.25 eV against the free molecule in rev-vdW-DF2. So no clear barrier over the gas was seen, but the potential may hide one further in.", "in_rev-vdW-DF2": {"apart": {"Ru(CH3)Cp(CO)2*": "Ru to 3 Ru; C to 3 Ru (×2); O to 1 Ru (×2)"}, "at_the_top": {"bonds_to_the_slab_Å": {"Ru1–Ru(s)": [2.53, 2.7, 2.81], "C6–Ru(s)": [2.36, 2.44], "C8–Ru(s)": [2.24], "C14–Ru(s)": [2.48], "C16–Ru(s)": [2.21, 2.24, 2.28], "O17–Ru(s)": [2.17], "C18–Ru(s)": [2.09, 2.21, 2.28], "O19–Ru(s)": [2.26]}, "own_bonds_Å": {"Ru1–C2": 2.13, "C6–C8": 1.47, "C8–C10": 1.42, "Ru1–C12": 2.36, "C10–C12": 1.42, "C6–C14": 1.45, "C12–C14": 1.45, "Ru1–C16": 1.95, "C16–O17": 1.26, "Ru1–C18": 1.98, "C18–O19": 1.26}, "bader_charge_e": -1.54, "bader_charges_e": {"Ru1": 0.58, "C2": -0.25, "C6": -0.19, "C8": -0.13, "C10": -0.04, "C12": -0.15, "C14": -0.12, "C16": 0.38, "O17": -1.09, "C18": 0.35, "O19": -1.1}, "work_function_eV": {"the_layer_alone": 3.97, "with_it": 4.0}, "wavenumbers_cm-1": "45 85 94 100 117 139 158 178 188 197 219 225 238 246 291 313 344 374 406 419 448 474 525 540 558 581 617 671 723 754 766 786 827 848 906 963 1004 1034 1055 1142 1184 1260 1296 1343 1371 1386 1389 1406 1420 2750 2896 2965 3035 3048 3088 3119 3130", "to_the_nearest_spectators_Å": ["O17–H(l) 2.11", "O17–H(l) 2.23", "O19–H(l) 2.39"]}}, "notes": ["On the clean face, the reactants are still whole on both sides of the saddle, so it only changes how they're bound.", "The two faces' tops are bound in unlike ways, so their difference includes a change of path.", "In RPBE the reactant lies above the free molecule at this structure, so barriers and rates from that state mean little there."], "run_times": ["a search for a fragment's layers with the learned potential PET-MAD (180 atoms): 3,117 s on 16 vCPUs (AMD EPYC).", "anneals by molecular dynamics, and relaxations with a learned potential, and not DFT (130 atoms): 112 s on one shared H100.", "relaxations with a learned potential, and not DFT (130 atoms): 1 s on one shared H100.", "rev-vdW-DF2 relaxation of a slab in our DFT code, 4 runs (130 atoms): 353 to 556 s each on 16 vCPUs (AMD EPYC).", "rev-vdW-DF2 single point on a slab in our DFT code, with a search for lower electronic states, 3 runs (130 to 149 atoms): 96 to 1,319 s each on 16 vCPUs (AMD EPYC, Intel Xeon).", "a search for a fragment's poses with the learned potential PET-MAD (119 atoms): 1,992 s on 16 vCPUs (Intel Xeon).", "a search for a step's saddles with the learned potential PET-MAD, 2 runs (119 to 149 atoms): 4,198 to 7,869 s each on 16 vCPUs (AMD EPYC, Intel Xeon).", "a search for a fragment's poses among spectators with the learned potential PET-MAD (149 atoms): 1,845 s on 16 vCPUs (AMD EPYC).", "rev-vdW-DF2 search for a saddle and its ends in our DFT code, with the learned potential PET-MAD choosing the steps (149 atoms): 8,082 s on 16 vCPUs (Intel Xeon).", "r²SCAN+rVV10 single point on a slab in our DFT code, with a search for lower electronic states, 2 runs (130 to 149 atoms): 556 to 593 s each on 16 vCPUs (Intel Xeon).", "optB88-vdW single point on a slab in our DFT code, with a search for lower electronic states, 2 runs (130 to 149 atoms): 99 to 117 s each on 16 vCPUs (AMD EPYC).", "RPBE single point on a slab in our DFT code, with a search for lower electronic states, 2 runs (130 to 149 atoms): 92 to 161 s each on 16 vCPUs (AMD EPYC, Intel Xeon).", "rev-vdW-DF2 force constants of an adsorbate by finite differences in our DFT code, 4 runs (149 atoms): 907 to 1,729 s each on 16 vCPUs (AMD EPYC, Intel Xeon)."]}